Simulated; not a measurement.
{"what": "The passage of one Ta atom through monolayer 1H-MoTe₂ with one Te vacancy in the upper face.", "series": ["Metals through monolayer 1H-MoTe₂ with one Te vacancy in the upper face (the metal changes)", "Ta through openings in monolayer 1H-MoTe₂ (the opening changes)", "Ta through sheets with one chalcogen vacancy in the upper face (the sheet changes)"], "method": "Plane-wave PAW DFT in our DFT code, with a smooth cutoff about 450 eV, Gaussian smearing of 0.01 eV, a dipole correction and a search for lower electronic states at each minimum and top. Structures, and every value that names no other method, are from r²SCAN+rVV10 on Γ alone, at its own lattice constant. The values of HSE06+rVV10, rev-vdW-DF2, RPBE are single points at those structures, and not their own minima or saddles. HSE06's rVV10 has our DFT code's own fitted damping. RPBE has no dispersion. Each value under energies includes the change that r²SCAN+rVV10 gave on a Γ-centred 3×3 k-mesh. The periodic cell is neutral, with one guest, and the sheet free-standing, with no substrate, metal film or field. Energies are static, with no zero-point or thermal terms, and with collinear spin and no spin–orbit coupling.", "search": "The learned potential PET-MAD-S 1.6 proposed the structures: it dropped the atom on up to ten spots of each face (or of one, where they're alike) and put it at 16 random places in the sheet, all within 2.6 Å of the defect's middle, and relaxed 15 ways through, of which 3 had their minima relaxed in DFT. The minima and tops given here were then relaxed in r²SCAN+rVV10, with every atom free and the cell fixed, the tops by a climbing elastic band. The atom was also dropped into the widest channel in r²SCAN+rVV10 itself. The path is the lowest over all those hops, which may be joined through copies by symmetry. Hops that looked far lower than the highest weren't climbed. No path was tried on which the atom stays behind in place of one of the sheet's, so a lower route may exist.", "lab_check": "The barriers are unchecked, as we found no measured one for a metal's passage through a known opening. Against related measurements, mostly on supported sheets or bulk crystals, r²SCAN+rVV10 missed two of our marks. Taking a top under the free atom's energy plus 0.3 eV as passable, it gave 4 of 5 reported outcomes (3 of them inferred with DFT's help), but not the only one that was blocked, Au at bilayer silica. For K on graphene it gave a binding 46% (0.46 eV) stronger, and a height just over 7% lower, than those on graphite, against marks of 25% and 7%. It met our marks on 6 bond lengths in graphene's holes (1.2% off on average; 4 are EXAFS fits of N-doped carbon powders) and on adatoms' sites and magnetism (5 of 6 right, but not Co's site).", "known_errors": "The search can miss a lower path or minimum. A second one, with other random starts and twice the effort, moved 5 of 58 random cases' barriers by over 0.1 eV: one down by 0.4 eV (53%), and four up by 8 to 14%. Another learned potential led DFT to a barrier over 0.1 eV lower in 2 of 27 (by 4 to 5%), and to such a deeper minimum in 1 of 28 (by 7% of its binding). Cells about twice as large moved 10 barriers by 0.05 eV on average (1.5% of their mean, but 45% of the smallest), and their binding energies by up to 7%, though the cases that depend most on the k-mesh weren't among them. In 4 cases VASP, on the same structures, differed by up to 0.02 eV in the barrier (at most 8%) and up to 0.13 eV in the binding energy (29% of that one).", "definitions": "A minimum counts if the guest has pulled none of the sheet's atoms from its place and lies within 3.4 Å of the defect's axis, or else only where no other was found. A landing is the lowest such one that an atom dropped from that side relaxed into, which can lie within the sheet, or at which the proposed paths stopped at over 2.3 Å from the middle on that side, if the way from there has the same top. A barrier is the path's top over that landing, so it leaves out the energy to get away again afterwards. The binding energy is the free atom's and the empty sheet's, less that of the deepest minimum that counts, which needn't lie on the path. A height is over the sheet's middle plane, as that lies about the atom. The solid metal is bcc Ta.", "empty_sheet": {"cell": "Mo21Te41", "unstrained_lattice_constant_A": 3.54, "faces_are_alike": false, "widest_straight_channel_radius_to_the_nuclei_A": 1.93, "cell_moment_muB": {"r²SCAN+rVV10": 0.0, "HSE06+rVV10": 0.0, "rev-vdW-DF2": 0.0, "RPBE": 0.0}, "highest_filled_and_lowest_empty_level_from_the_upper_vacuum_eV": {"r²SCAN+rVV10": [-5.1, -4.12], "HSE06+rVV10": [-5.35, -3.97]}, "about": "This is the lowest form that was found from starts near the plain cut. One whose atoms have hopped to other sites could be lower.", "largest_move_as_the_opening_relaxed_A": 0.22}, "free_atom_moment_muB": {"r²SCAN+rVV10": 3.0, "HSE06+rVV10": 3.0, "rev-vdW-DF2": 3.0, "RPBE": 3.0}, "outcome": "In r²SCAN+rVV10 the opening holds the atom 4.8 eV more tightly than the perfect sheet does, so getting away costs more than passing.", "energies": {"barrier_from_above_eV": {"r²SCAN+rVV10": 1.96, "HSE06+rVV10": 1.55, "rev-vdW-DF2": 2.19, "RPBE": 2.17}, "barrier_from_below_eV": {"r²SCAN+rVV10": 2.13, "HSE06+rVV10": 1.8, "rev-vdW-DF2": 2.28, "RPBE": 2.29}, "binding_energy_eV": {"r²SCAN+rVV10": 7.25, "HSE06+rVV10": 7.65, "rev-vdW-DF2": 7.1, "RPBE": 6.18}, "top_over_the_free_atom_eV": {"r²SCAN+rVV10": -5.11, "HSE06+rVV10": -5.84, "rev-vdW-DF2": -4.82, "RPBE": -3.88}, "deepest_minimum_over_the_solid_metal_eV": {"r²SCAN+rVV10": 1.06}, "top_over_the_solid_metal_eV": {"r²SCAN+rVV10": 3.19}, "deepest_minimum_over_an_adatom_on_the_perfect_sheet_eV": {"r²SCAN+rVV10": -4.8, "HSE06+rVV10": -5.23, "rev-vdW-DF2": -4.88, "RPBE": -4.51}, "top_over_an_adatom_on_the_perfect_sheet_eV": {"r²SCAN+rVV10": -2.67, "HSE06+rVV10": -3.43, "rev-vdW-DF2": -2.59, "RPBE": -2.22}}, "agreement": {"barrier_from_above": "The 4 functionals span 0.64 eV (33% of r²SCAN+rVV10's value), and agree on the sign.", "binding_energy": "The 4 functionals span 1.47 eV (20% of r²SCAN+rVV10's value), and agree on the sign.", "top_over_the_free_atom": "The 4 functionals span 1.96 eV (38% of r²SCAN+rVV10's value), and agree on the sign."}, "rates": {"about": "log₁₀ of the passages a second of an atom at the upper landing, by Arrhenius's law with an assumed, and not calculated, attempt frequency of 10¹³ per second. It leaves out getting away on the far side, and the atom's leaving by easier ways.", "at_100_C": {"r²SCAN+rVV10": -13.5, "HSE06+rVV10": -7.9, "rev-vdW-DF2": -16.6, "RPBE": -16.3, "spread_in_decades": 8.6}, "at_400_C": {"r²SCAN+rVV10": -1.7, "HSE06+rVV10": 1.4, "rev-vdW-DF2": -3.4, "RPBE": -3.2, "spread_in_decades": 4.8}}, "landing_from_above": {"height_A": 1.8, "nearest_neighbours_A": {"Mo": [2.55, 2.55, 2.56]}, "guest_hirshfeld_moment_muB": 0.07, "guest_bader_charge_e": 0.72, "largest_move_of_a_sheet_atom_A": 0.27, "cell_moment_muB": {"r²SCAN+rVV10": 1.0, "HSE06+rVV10": 1.0, "rev-vdW-DF2": 1.0, "RPBE": 1.0}, "highest_filled_and_lowest_empty_level_from_the_upper_vacuum_eV": {"r²SCAN+rVV10": [-4.4, -3.83], "HSE06+rVV10": [-4.78, -3.72]}}, "landing_from_below": {"height_A": -1.22, "nearest_neighbours_A": {"Mo": [2.56, 2.56, 2.75], "Te": [2.85, 3.06, 3.11]}, "guest_hirshfeld_moment_muB": 0.01, "guest_bader_charge_e": 0.85, "largest_move_of_a_sheet_atom_A": 3.63, "cell_moment_muB": {"r²SCAN+rVV10": 1.0, "HSE06+rVV10": 1.0, "rev-vdW-DF2": 1.0, "RPBE": 1.0}, "highest_filled_and_lowest_empty_level_from_the_upper_vacuum_eV": {"r²SCAN+rVV10": [-4.7, -4.14], "HSE06+rVV10": [-5.05, -4.03]}}, "top_of_the_path": {"height_A": -1.32, "nearest_neighbours_A": {"Mo": [2.64, 2.73, 3.22], "Te": [2.65, 2.69, 3.05, 3.09]}, "guest_hirshfeld_moment_muB": 0.05, "guest_bader_charge_e": 0.95, "sheet_bonds_opened": ["Mo–Te from 2.68 to 3.26 Å", "Mo–Te from 2.68 to 3.43 Å"], "sheet_bonds_made": ["Mo–Mo from 3.66 to 2.69 Å", "Mo–Mo from 3.66 to 2.85 Å", "Mo–Mo from 3.66 to 2.64 Å", "Mo–Te from 4.66 to 2.91 Å", "Mo–Te from 4.59 to 2.94 Å", "Mo–Mo from 3.66 to 2.65 Å"], "largest_move_of_a_sheet_atom_A": 2.89, "cell_moment_muB": {"r²SCAN+rVV10": 1.0, "HSE06+rVV10": 1.0, "rev-vdW-DF2": 1.0, "RPBE": 1.0}, "highest_filled_and_lowest_empty_level_from_the_upper_vacuum_eV": {"r²SCAN+rVV10": [-4.62, -4.25], "HSE06+rVV10": [-4.95, -4.16]}, "energy_of_bending_the_sheet_alone_eV": 2.74}, "path": {"about": "From above to below, in r²SCAN+rVV10, without the finer mesh. Energies count from the landing from above, and the images' include the smearing's entropy.", "steps": [{"minimum_eV": 0.0, "height_A": 1.8, "nearest_neighbours_A": {"Mo": [2.55, 2.55, 2.56]}}, {"hop": "not climbed, as it looked far lower than the highest"}, {"minimum_eV": -0.15, "height_A": 1.15, "nearest_neighbours_A": {"Mo": [2.55, 2.56, 2.75], "Te": [2.85, 3.08, 3.09]}}, {"hop": "climbed", "top_eV": 1.02, "images_height_A": [1.15, 1.11, 1.01, 0.52, 0.07, 0.0, 0.0], "images_eV": [-0.15, -0.05, 0.22, 1.02, 0.68, 0.9, 0.08], "images_cell_moment_muB": [1.0, 1.0, 1.0, 1.0, 1.0, 1.0, 1.0], "its_dips_relaxed": [{"minimum_eV": 0.67, "height_A": 0.09, "nearest_neighbours_A": {"Mo": [2.52, 2.53, 2.56], "Te": [2.74, 2.75, 2.75, 2.83, 2.84]}}]}, {"minimum_eV": 0.08, "height_A": 0.0, "nearest_neighbours_A": {"Mo": [2.62, 2.69, 2.87], "Te": [2.74, 2.77, 2.83, 2.87, 2.98]}}, {"hop": "climbed", "top_eV": 1.14, "images_height_A": [0.0, 0.04, 0.0, -0.0, -0.15], "images_eV": [0.08, 0.44, 1.14, 0.8, 0.68], "images_cell_moment_muB": [1.0, 1.0, 1.0, 1.0, 1.0]}, {"minimum_eV": 0.68, "height_A": -0.15, "nearest_neighbours_A": {"Mo": [2.61, 2.74, 2.88], "Te": [2.65, 2.73, 2.76, 2.87, 2.87]}}, {"hop": "climbed", "top_eV": 1.81, "images_height_A": [-0.15, -0.17, -0.93, -1.32, -1.51, -1.32, -0.75, -1.14, -1.22], "images_eV": [0.68, 0.89, 1.76, 1.81, 1.54, 1.55, 0.52, 0.14, -0.15], "images_cell_moment_muB": [1.0, 1.0, 1.0, 1.0, 1.0, 1.0, 1.0, 1.0, 1.0]}, {"minimum_eV": -0.15, "height_A": -1.22, "nearest_neighbours_A": {"Mo": [2.56, 2.56, 2.75], "Te": [2.85, 3.06, 3.11]}}], "crosses_this_far_from_the_axis_A": 1.8, "higher_paths_tops_eV": [2.11, 2.33]}, "structures": {"about": "Cartesian positions in Å, from r²SCAN+rVV10, of the guest and of 24 of the sheet's atoms about its way.", "cell": [[15.928, 3.065, 0.0], [-10.619, 12.261, 0.0], [0.0, 0.0, 18.0]], "empty": ["Mo -1.62 0.94 -0.09", "Te 0.00 0.00 -2.02", "Mo -3.53 4.06 0.01", "Te -1.71 2.95 1.76", "Te -1.78 3.03 -1.82", "Mo 3.49 -2.02 -0.03", "Mo 1.62 0.93 -0.09", "Te 3.41 0.00 1.76", "Te 3.51 0.03 -1.82", "Mo 0.00 4.03 -0.03", "Te 1.71 2.94 1.76", "Te 1.78 3.02 -1.81", "Te 0.00 6.08 1.79", "Te 0.00 6.12 -1.78", "Mo 3.53 4.06 0.02", "Mo -3.49 -2.02 -0.03", "Te -1.70 -2.95 1.76", "Te -1.73 -3.06 -1.82", "Mo -5.28 1.03 0.02", "Te -3.40 0.01 1.76", "Te -3.51 0.03 -1.81", "Mo -0.01 -1.87 -0.09", "Te 1.69 -2.94 1.76", "Te 1.72 -3.06 -1.81"], "landing_from_above": ["Ta 0.02 0.02 1.59", "Mo -1.57 1.02 -0.13", "Te 0.04 0.03 -2.09", "Mo -3.52 4.04 0.00", "Te -1.69 3.00 1.75", "Te -1.75 3.14 -1.87", "Mo 3.55 -2.09 -0.04", "Mo 1.66 0.97 -0.13", "Te 3.39 -0.04 1.75", "Te 3.57 -0.04 -1.84", "Mo 0.00 4.12 -0.04", "Te 1.69 2.98 1.75", "Te 1.77 3.13 -1.84", "Te 0.01 6.13 1.81", "Te 0.01 6.19 -1.80", "Mo 3.53 4.06 0.02", "Mo -3.73 -2.14 0.00", "Te -1.71 -2.89 1.71", "Te -1.81 -3.01 -1.78", "Mo -5.26 1.03 0.02", "Te -3.36 -0.04 1.72", "Te -3.52 -0.06 -1.78", "Mo 0.11 -1.86 -0.13", "Te 1.74 -2.98 1.76", "Te 1.84 -3.10 -1.87"], "landing_from_below": ["Ta -0.01 0.49 -1.22", "Mo -2.10 1.08 0.12", "Te 0.00 0.12 1.61", "Mo -3.49 4.06 -0.07", "Te -1.77 3.14 1.84", "Te -1.71 2.95 -1.86", "Mo 3.51 -2.00 -0.04", "Mo 2.08 1.12 0.12", "Te 3.68 -0.07 1.91", "Te 3.56 0.00 -1.84", "Mo 0.03 4.05 -0.05", "Te 1.79 3.16 1.86", "Te 1.73 2.98 -1.88", "Te 0.02 6.15 1.69", "Te 0.01 6.10 -1.86", "Mo 3.49 4.07 -0.07", "Mo -3.52 -2.00 -0.03", "Te -1.75 -3.04 1.75", "Te -1.76 -2.95 -1.89", "Mo -5.37 0.94 -0.02", "Te -3.71 -0.08 1.92", "Te -3.59 -0.01 -1.84", "Mo 0.00 -2.01 -0.08", "Te 1.75 -3.03 1.75", "Te 1.76 -2.95 -1.89"], "top_of_the_path": ["Ta -0.53 1.15 -1.37", "Mo -2.65 1.72 0.10", "Te -0.15 -0.23 0.85", "Mo -3.31 4.32 0.02", "Te -1.62 3.26 1.96", "Te -1.77 3.42 -2.11", "Mo 3.70 -2.07 -0.01", "Mo 1.85 1.35 -0.05", "Te 3.48 0.03 1.75", "Te 3.43 -0.01 -1.82", "Mo 0.06 4.06 -0.13", "Te 1.78 3.17 1.83", "Te 1.71 3.08 -2.09", "Te 0.03 6.14 1.68", "Te 0.02 6.20 -1.84", "Mo 3.45 4.15 -0.11", "Mo -3.74 -2.16 -0.01", "Te -1.97 -3.14 1.83", "Te -1.90 -3.08 -1.80", "Mo -5.32 0.75 -0.07", "Te -3.61 -0.12 1.86", "Te -3.30 -0.13 -1.86", "Mo 0.01 -3.57 0.04", "Te 1.96 -3.07 1.85", "Te 1.90 -3.03 -1.81"]}, "run_times": ["relaxation with r²SCAN+rVV10 in our DFT code (3 atoms): 9 s on 8 vCPUs (AMD EPYC).", "starting structures, relaxed by the learned potential PET-MAD-S 1.6 (62 atoms): 33 s on 4 vCPUs (AMD EPYC).", "r²SCAN+rVV10 relaxations in our DFT code, with searches for lower electronic states, 30 runs (62 to 63 atoms): 121 to 2,686 s each on 16 vCPUs (AMD EPYC, Intel Xeon, Intel Xeon Platinum 8259CL).", "a search for resting places and paths, by the learned potential PET-MAD-S 1.6 (63 atoms): 1,292 s on 8 vCPUs (AMD EPYC).", "r²SCAN+rVV10 climbing elastic band in our DFT code, with a search for lower electronic states at its top, 8 runs (63 atoms): 1,172 to 7,461 s each on 16 vCPUs (AMD EPYC, Intel Xeon).", "single points in our DFT code, with searches for lower electronic states, by r²SCAN+rVV10, rev-vdW-DF2, RPBE, 5 runs (1 to 63 atoms): 84 to 1,969 s each on 16 vCPUs (AMD EPYC, Intel Xeon).", "HSE06+rVV10 single point in our DFT code, started from r²SCAN+rVV10's, with searches for lower electronic states, 3 runs (63 atoms): 39 to 98 s each on one H100.", "single points in our DFT code, with searches for lower electronic states, by r²SCAN+rVV10 (62 atoms): 736 s on 16 vCPUs (Intel Xeon).", "HSE06+rVV10 single point in our DFT code, started from r²SCAN+rVV10's, with searches for lower electronic states, 2 runs (1 to 62 atoms): 16 to 49 s each on one H200.", "r²SCAN+rVV10 relaxation of the solid metal in our DFT code (1 atoms): 20 s on 8 vCPUs (AMD EPYC)."]}